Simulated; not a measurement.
{"property": "binding energies and charge levels of a defect pair", "host": "silicon", "formula": "Si", "space_group": "Fd-3m", "defect": "C on a site of Si next to an interstitial Fe", "symbol": "C_Si–Fe_i", "method": "The defects' values and the gaps are calculated by DFT, and not measured. The main ones are the hybrid HSE06's, with r²SCAN's beside them where those were obtained. The program is the DFT code, a plane-wave PAW code, at 420 eV, with one mean-value k-point in each supercell. In every functional the cell is held at r²SCAN's lattice, and the host's sites and the distances between them are r²SCAN's. At each charge r²SCAN relaxed many starts in the small cell (sites, bonds made or broken, spins and random moves), and the best of those in the main cell. HSE06 then relaxed the best few at the charges that might be stable, with further starts where a carrier might settle on one atom. In the main cell the lowest states' energies add r²SCAN's change from that k-point to a 2×2×2 mesh. Charged cells have Kumagai and Oba's correction (Phys. Rev. B 89, 195205), by our own code, with the static permittivity. Band edges are the perfect crystal's in the same functional, a hybrid's from a coarse mesh plus r²SCAN's change to a fine one, and they aren't shifted to the measured gap. As a check of the size, r²SCAN's lowest structures were relaxed again in the large cell. There is no spin–orbit coupling, dispersion term or vibrational energy. Each run's spin is collinear and fixed. Open shells with no net spin were tried only on dangling bonds in a covalent crystal, or where some moments had turned over by themselves. Holes on separate anions were mostly tried only with parallel spins, so their net spin is undecided.", "known_error": "Against 60 measured levels of pairs, most of them in Si and none a deep one in an oxide, this method's HSE06 missed by 0.09 eV on average and by at most 0.42, so close levels or spins may be in the wrong order, and 14 of the 60 came out metastable or at or beyond a band's edge. Against 18 measured binding energies HSE06 missed by 0.21 eV on average and by at most 0.74, nearly always binding too strongly. Other functionals' values weren't checked against measurements. Levels in wide-gap oxides and nitrides are probably less sure, since they move with the share of exact exchange. The large cell moved about 95% of r²SCAN's levels and bindings by 0.09 eV or less, though it tends to move a layered host's further. Searching 61 defects again, with three times the random moves, found a lower state in HSE06 for 5 of them, by 0.2 to 0.5 eV, and at 7 of 183 stable charges.", "definitions": "The two parts are nearest neighbours of their kinds of site, and an interstitial lies beside its partner or on an atom beside it. A binding energy is the separate parts' energy less the pair's, so it's positive where they attract. At a fixed charge the parts share it in the cheapest way that their counted states allow, which may leave a hole (h⁺) or an electron (e⁻) to the crystal. At a given Fermi level each has its own stable charge, and electrons come and go at that level. A neutral defect is the lowest of its neutral state and its charged ones with their carriers given to the crystal, at the band's edge or self-trapped. Each charge has the lowest sites, shape and spin that were found for it, so a level may join states on unlike sites. Levels are thermodynamic. Stable charges, structures and unlabelled values are HSE06's. A level at or just beyond an edge is of a localised state, and may lie inside the real gap, above all where HSE06's is too narrow. Another functional's values are for the same charges, from its own valence band, and may lie outside its own gap. They're left out where no such state was obtained in it, or its lowest isn't counted. A state isn't counted if a carrier has over 30% of its weight spread on the far half of the atoms, so shallow, hydrogen-like levels are missing, and such a donor or acceptor shows as charged across the gap. Nor is one in which the host breaks down at an extreme charge, by joining its anions with more holes than the parts bring or by further atoms leaving their sites, though most that have a milder charge's shape do count, as do most pairs with v_O at +2. Such states weren't searched in full. A state's energy is its cell's less the perfect cell's, with its electrons exchanged at the valence band's top and no reservoir for its atoms. Its nearest atoms are in Å from its middle. An atom's moment is the spin in its share of the cell, which can be a neighbour's dangling bond's. A small v is a vacancy.", "notes_with_values_in_HSE06_unless_they_name_another_method": [], "band_gap_eV": {"HSE06": 1.14, "r2SCAN": 0.77}, "binding_energies": {"at_fixed_charge": [{"reaction": "C_Si(0) + Fe_i(+1) → C_Si–Fe_i(+1)", "binding_eV": {"HSE06": -0.03, "r2SCAN": -0.01, "r2SCAN_in_the_large_cell": -0.02}}, {"reaction": "C_Si(0) + Fe_i(0) → C_Si–Fe_i(0)", "binding_eV": {"HSE06": -0.13, "r2SCAN": -0.11, "r2SCAN_in_the_large_cell": -0.11}}], "by_fermi_level_in_HSE06": [{"fermi_level": "the valence band's top", "reaction": "C_Si(0) + Fe_i(+1) → C_Si–Fe_i(+1)", "binding_eV": {"HSE06": -0.03}}, {"fermi_level": "mid-gap", "reaction": "C_Si(0) + Fe_i(+1) → C_Si–Fe_i(+1)", "binding_eV": {"HSE06": -0.03}}, {"fermi_level": "the conduction band's bottom", "reaction": "C_Si(0) + Fe_i(0) → C_Si–Fe_i(0)", "binding_eV": {"HSE06": -0.13}}], "between_neutral_defects_in_HSE06": {"binding_eV": {"HSE06": -0.13}, "with_their_carriers_in_the_crystal": []}}, "stable_charges_in_HSE06": [1, 0], "charge_transition_levels": [{"transition": "(+1/0)", "above_valence_band_eV": {"HSE06": 0.83, "r2SCAN": 0.23, "r2SCAN_in_the_large_cell": 0.23}, "below_conduction_band_in_HSE06_eV": 0.32}], "parts_alone": {"C_Si": {"stable_charges_in_HSE06": [0], "charge_transition_levels": []}, "Fe_i": {"stable_charges_in_HSE06": [1, 0], "charge_transition_levels": [{"transition": "(+1/0)", "above_valence_band_eV": {"HSE06": 0.73, "r2SCAN": 0.14, "r2SCAN_in_the_large_cell": 0.14}, "below_conduction_band_in_HSE06_eV": 0.41}]}}, "states": [{"method": "HSE06, with r²SCAN's change to the finer mesh in its energy", "charge": 2, "stable_for_fermi_levels_eV": null, "net_spin_μB": 4, "structure": "One Fe lies between the sites, with 9 Si at 2.39 to 2.78 Å and 1 C at 2.91 Å. One C lies on a 4-fold site of Si, with 4 Si at 2.01 to 2.03 Å. Those two atoms are 2.91 Å apart. Its largest moments, in μB, are 3.08 on Fe.", "energy_eV": {"HSE06": -4090.714}, "of_which_Kumagai_Oba_correction_eV": 0.461}, {"method": "HSE06, with r²SCAN's change to the finer mesh in its energy", "charge": 1, "stable_for_fermi_levels_eV": [0.0, 0.83], "net_spin_μB": 3, "structure": "One C lies on a 4-fold site of Si, with 4 Si at 2.00 to 2.05 Å and 1 Fe at 2.32 Å. One Fe lies between the sites, with 1 C at 2.32 Å and 9 Si at 2.38 to 2.81 Å. Those two atoms are 2.32 Å apart. Its largest moments, in μB, are 2.70 on Fe.", "energy_eV": {"HSE06": -4091.182}, "of_which_Kumagai_Oba_correction_eV": 0.134, "nearest_atoms": ["C 0.67 -0.67 -0.67", "Fe -0.67 0.67 0.67", "Si 1.82 -1.82 -1.82", "Si 1.86 0.51 0.51", "Si -0.51 0.51 -1.86", "Si -0.50 -1.86 0.51", "Si -2.07 -0.65 2.07", "Si -2.07 2.07 -0.65", "Si 0.65 2.07 2.07", "Si -3.48 0.73 0.73", "Si -0.73 0.73 3.48", "Si -0.73 3.48 0.73"], "next_state_found": {"method": "HSE06, with r²SCAN's change to the finer mesh in its energy", "higher_by_eV": {"HSE06": 0.12}, "net_spin_μB": 3, "structure": "One C lies on a 4-fold site of Si, with 4 Si at 2.01 to 2.03 Å. One Fe lies between the sites, with 9 Si at 2.39 to 2.70 Å and 1 C at 2.86 Å. Those two atoms are 2.86 Å apart. Its largest moments, in μB, are 2.73 on Fe."}}, {"method": "HSE06, with r²SCAN's change to the finer mesh in its energy", "charge": 0, "stable_for_fermi_levels_eV": [0.83, 1.14], "net_spin_μB": 2, "structure": "One Fe lies between the sites, with 9 Si at 2.35 to 2.68 Å and 1 C at 2.82 Å. One C lies on a 4-fold site of Si, with 4 Si at 2.00 to 2.03 Å. Those two atoms are 2.82 Å apart. Its largest moments, in μB, are 2.16 on Fe.", "energy_eV": {"HSE06": -4090.354}, "of_which_Kumagai_Oba_correction_eV": 0, "nearest_atoms": ["Fe 1.41 0.00 0.00", "C -1.41 0.00 0.00", "Si -2.54 1.16 -1.16", "Si -2.54 -1.17 1.17", "Si -0.25 1.17 1.18", "Si -0.25 -1.18 -1.17", "Si 2.75 1.39 -1.39", "Si 2.74 -1.40 1.39", "Si 1.30 2.66 0.00", "Si 1.30 0.00 -2.66", "Si 1.30 -0.01 2.66", "Si 1.30 -2.67 0.01", "Si 4.10 0.00 0.00"], "next_state_found": {"method": "HSE06, with r²SCAN's change to the finer mesh in its energy", "higher_by_eV": {"HSE06": 0.03}, "net_spin_μB": 2, "structure": "One Fe lies between the sites, with 9 Si at 2.36 to 2.68 Å. One C lies on a 4-fold site of Si, with 4 Si at 1.96 to 1.99 Å. Those two atoms are 3.19 Å apart. Its largest moments, in μB, are 2.25 on Fe."}}, {"method": "HSE06, with r²SCAN's change to the finer mesh in its energy", "charge": -1, "stable_for_fermi_levels_eV": null, "net_spin_μB": 1, "structure": "One Fe lies between the sites, with 9 Si at 2.33 to 2.64 Å. One C lies on a 4-fold site of Si, with 4 Si at 1.95 to 1.99 Å. Those two atoms are 3.18 Å apart. Its largest moments, in μB, are 1.89 on Fe.", "energy_eV": {"HSE06": -4089.09}, "of_which_Kumagai_Oba_correction_eV": 0.067}, {"method": "HSE06, with r²SCAN's change to the finer mesh in its energy", "charge": -2, "stable_for_fermi_levels_eV": null, "net_spin_μB": 0, "structure": "One C lies 0.31 Å from a 4-fold site of Si, with 4 Si at 1.93 to 1.97 Å. One Fe lies between the sites, with 9 Si at 2.30 to 2.58 Å. Those two atoms are 3.18 Å apart.", "energy_eV": {"HSE06": -4086.835}, "of_which_Kumagai_Oba_correction_eV": 0.324}], "search": {"charges_tried": [-3, -2, -1, 0, 1, 2, 3], "r2SCAN_relaxations_in_the_small_cell": 460, "r2SCAN_relaxations_in_the_main_cell": 46, "HSE06_relaxations": 12}, "host_crystal": {"lattice": "relaxed in r²SCAN", "primitive_cell_Å": ["0.0000 2.7221 -2.7221", "-2.7221 -2.7221 0.0000", "0.0000 2.7221 2.7221"], "atoms_Å": ["Si -2.0415 0.6805 -2.0416", "Si -0.6805 2.0416 2.0416"], "static_permittivity_in_r2SCAN_xx_yy_zz": [11.7, 11.7, 11.7], "supercells": {"small": {"atoms": 64, "nearest_image_Å": 10.9}, "main": {"atoms": 216, "nearest_image_Å": 16.3, "matrix": [[-3, -6, -3], [-3, 0, 3], [-3, 0, -3]], "k_point": [0.23, -0.23, -0.25]}, "large": {"atoms": 512, "nearest_image_Å": 21.8}}}, "run_times": ["search of many r²SCAN relaxations, four at a time, in the small cell, 10 runs (64 to 65 atoms): 559 to 3,201 s each on 16 vCPUs (AMD EPYC, Intel Xeon).", "r²SCAN relaxation, in the main cell, 47 runs: 70 to 843 s each on 8 vCPUs (AMD EPYC, Intel Xeon).", "HSE06 band edges, in the primitive cell (2 atoms): 7 s on 32 vCPUs (AMD EPYC).", "r²SCAN band edges, in the primitive cell, 2 runs (2 atoms): 6 to 14 s each on 32 vCPUs (AMD EPYC).", "HSE06 relaxation, in the main cell, 13 runs: 7 to 53 s each on one H100.", "r²SCAN single point, in the main cell on 2×2×2 k-points, 22 runs: 87 to 498 s each on 16 vCPUs (AMD EPYC, Intel Xeon).", "r²SCAN single point, in the main cell, 10 runs: 76 to 217 s each on 8 vCPUs (AMD EPYC, Intel Xeon).", "r²SCAN relaxation, in the large cell: 113 s on 32 vCPUs (AMD EPYC).", "r²SCAN relaxation, in the large cell, 3 runs: 17 to 18 s each on one H100."]}